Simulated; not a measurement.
{"formula": "C6H14N4", "space_group": "C2/c", "property": "band gap", "method": {"name": "HSE06, without phonons or spin–orbit coupling, but for the values that name the coupling", "program": "dft", "known_error": "In our tests on crystals of molecules or rare-gas atoms, HSE06's gap was 2 to 4.6 eV narrower than our G₀W₀'s and 3.8 narrower than one measured band gap, though 0.3 above one edge of absorption."}, "notes": ["Coordinates of k are in the reciprocal axes of the conventional cell."], "values": {"band_gap_eV": 4.22, "gap_type": "indirect", "valence_top_at": "Γ", "conduction_bottom_at": "zone-boundary point k = (0.5, 0.5, −0.5)", "least_direct_gap_eV": 4.29, "least_direct_gap_at": "zone-boundary point k = (0.5, 0.5, −0.5)", "band_gap_with_spin_orbit_eV": 4.22}, "structure": {"cell": {"a": 10.666, "b": 10.225, "c": 8.696, "beta": 124.83}, "sites": [["C", "8f", 0.1052, 0.1167, 0.4773], ["C", "8f", 0.1585, 0.4621, 0.2281], ["C", "8f", 0.1787, 0.1966, 0.7812], ["H", "8f", -0.004, 0.1615, 0.4309], ["H", "8f", 0.0846, 0.0176, 0.421], ["H", "8f", 0.059, 0.3974, 0.1667], ["H", "8f", 0.0726, 0.2526, 0.7017], ["H", "8f", 0.1573, 0.1731, 0.4198], ["H", "8f", 0.1453, 0.4809, 0.6134], ["H", "8f", 0.1615, 0.4724, 0.829], ["N", "8f", 0.2013, 0.1121, 0.6796], ["N", "8f", 0.2243, 0.293, 0.039]], "relaxed_in": "r²SCAN+rVV10", "starting_structure": "a measured one from the Crystallography Open Database"}, "ground_state": {"method": "r²SCAN+rVV10", "program": "dft", "energy_above_hull_meV_per_atom": 200, "band_gap_eV": 3.32, "magnetic_order": "none"}, "notes_on_the_results": {"notes": ["Spin–orbit coupling doesn't change the gap in r²SCAN on this structure, and so is taken not to change HSE06's.", "The remaining notes are on the crystal's structure and ground state.", "Its volume ends 7% smaller and its cell's b ends 6% shorter than in the measured structure from which it began. The calculation leaves out thermal and zero-point expansion."]}, "run_times": {"this_property": ["HSE06 single point with band energies (48 atoms, 18 k-points, bands at 6 k-points): 30 s on 16 vCPUs (AMD EPYC).", "r²SCAN single point (48 atoms, 3×3×3 k-mesh): 4 s on 16 vCPUs (AMD EPYC).", "r²SCAN single point (48 atoms, 100 k-points): 9 s on 16 vCPUs (AMD EPYC).", "r²SCAN single point with band energies, 2 runs (48 atoms, 3×3×3 k-mesh): 8 s (bands at 23 k-points) and 9 s (bands at 45 k-points) on 16 vCPUs (AMD EPYC).", "r²SCAN+SOC single point with band energies (48 atoms, 3×3×3 k-mesh, with a search for the band edges over many further k-points): 12 s on 16 vCPUs (AMD EPYC).", "Together these used 19 vCPU-minutes.", "Of these, the runs added for a study of the band edges with spin–orbit coupling (methods run: r²SCAN, r²SCAN+SOC) used 11 vCPU-minutes.", "A calculation may also rest on runs that weren't added for it."]}}